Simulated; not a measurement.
{"formula": "GaSnAsO6", "space_group": "P-31c", "property": "Mössbauer parameters", "of": {"nucleus": "119Sn"}, "method": {"name": "r²SCAN", "program": "dft", "known_error": "In our tests its isomer shifts missed 27 measured ones by 0.12 mm/s on average, and its splittings were typically a quarter off, and too large for tin(II)."}, "notes": ["The parameters are for atoms at rest. Velocities are for the γ ray of 23.87 keV. The splitting has the sign of eQVzz, for the excited level's tabulated quadrupole moment Q of −132 mb (Stone, IAEA, INDC(NDS)-0833, 2021).", "The isomer shift is against CaSnO₃ or SnO₂, from the density at the nucleus by a straight line that is fitted to the measured shifts of 27 sites. How well it ranks similar crystals hasn't been tested.", "Spin–orbit coupling is left out, which can move the gradients at and beside Sn. In our tests it moved some heavy elements' by next to nothing, and Bi's in Bi₂Se₃ by over half.", "The remaining notes are on the crystal's structure and ground state.", "The gap of an oxide of Zn, Cd, In or tetravalent Sn in r²SCAN is often half the real one."], "values": {"sites": {"Sn": {"isomer_shift_mm_per_s": 0.01, "quadrupole_splitting_mm_per_s": 0.15, "Vzz_1e21_V_per_m2": -1.79, "asymmetry": 0, "Vzz_axis": "along c"}}}, "structure": {"cell": {"a": 4.902, "c": 8.804}, "sites": [["Ga", "2c", "1/3", "2/3", 0.25], ["Sn", "2b", 0, 0, 0], ["As", "2d", "2/3", "1/3", 0.25], ["O", "12i", 0.0189, 0.3615, 0.6336]], "relaxed_in": "r²SCAN", "starting_structure": "a calculated one from the Alexandria database"}, "ground_state": {"method": "r²SCAN", "program": "dft", "energy_above_hull_meV_per_atom": 31, "magnetic_order": "none"}, "notes_on_the_results": {"notes": ["By Löwdin's projections, Sn's valence shell holds 0.81 s and 1.39 p electrons, of which the p orbital along the axis of Vzz holds 0.48 electrons, and the two across it 0.46 each on average. These counts move charge from anions to cations, so they compare only between sites with like neighbours, and to about 0.03 electron. In our tests an imbalance of under 0.2 electron followed the gradient poorly. In a few test crystals an s electron was worth about +3.6 mm/s of shift, and a p electron −0.4."]}, "run_times": {"this_property": ["r²SCAN single point with electric field gradients (18 atoms, 320 k-points): 11 s on 4 vCPUs (AMD EPYC).", "r²SCAN single point (18 atoms, 320 k-points): 21 s on 4 vCPUs (AMD EPYC).", "Together these used 2.1 vCPU-minutes."]}}